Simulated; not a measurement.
{"formula": "Hf4Ru2In5", "space_group": "P2/m", "property": "Bader charges", "method": {"name": "r²SCAN, with Bader's analysis of the density", "program": "our DFT code", "known_error": "In our tests on over 100 crystals, our DFT code's and VASP's mean charges of an element differed by 0.01 e in the median, and by about 0.3 e at most, in perchlorates, where our DFT code's match a calculation with all the electrons."}, "notes": ["Sites are numbered by element in the order of the structure's list, and are given only where an element's atoms differ by 0.05 e or more.", "A Bader charge is not an oxidation state: in a salt it's usually smaller, and in an alloy it also counts how the atoms share the space.", "Our own script averages the atoms' charges, and gives any maximum of the density on a bond between two like atoms of a non-metal or metalloid to those atoms.", "Electrons between the atoms, as in an electride, count as an atom's unless the density has a maximum there.", "The values leave out spin–orbit coupling."], "values": {"mean_charges_e": {"Hf": 1.39, "Ru": -1.66, "In": -0.45}, "charges_of_unlike_sites_e": {"Hf1": 1.45, "Hf2": 1.32}, "mean_basin_volumes_Å3": {"Hf": 15.6, "Ru": 21.2, "In": 25.0}}, "structure": {"cell": {"a": 7.623, "b": 3.22, "c": 9.386, "beta": 93.56}, "sites": [["Hf", "2m", 0.2985, 0, 0.5647], ["Hf", "2m", 0.3086, 0, 0.1475], ["Ru", "2n", 0.417, 0.5, 0.3568], ["In", "1b", 0, 0.5, 0], ["In", "2n", 0.0357, 0.5, 0.333], ["In", "2n", 0.3462, 0.5, 0.8636]], "relaxed_in": "r²SCAN", "starting_structure": "a calculated one from the Alexandria database"}, "ground_state": {"method": "r²SCAN", "program": "our DFT code", "energy_above_hull_meV_per_atom": 57, "magnetic_order": "none"}, "run_times": {"this_property": ["Our DFT code, r²SCAN single point with Bader charges (11 atoms, 400 k-points): 31 s on 16 vCPUs (Intel Xeon)."]}}